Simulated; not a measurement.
{"material": "amorphous Al₃₁Ti₃₀Hf₂₈Sr₁₁ oxide", "family": "amorphous high-κ oxides", "design": {"base": "Hf", "second": "Ti", "second_percent": 30, "third": "Sr", "third_percent": 11, "fourth": "Al", "fourth_percent": 31, "nitrogen": 0}, "nominal_atomic_percent": {"Al": 11.33, "Hf": 10.24, "O": 63.44, "Sr": 4.02, "Ti": 10.97}, "method": "One cell of this glass, which learned potentials quenched from the melt and DFT then relaxed. One cell's values scatter about the glass's. Springs kept the hot anions from pairing. So fast a quench leaves more disorder than a real glass has, and the composition may really crystallise or unmix. VASP then calculated the cells in r²SCAN+rVV10 at one k-point, without spin. A cell counts as relaxed if no force is over 0.15 eV/Å. A learned potential proposes how the ions follow a strain or a field, and directions in which it slides are pinned. That can leave one cell's modulus a fifth too high. The moduli are Voigt's averages, an upper bound. Neighbours are counted within 1.32 times the cation's usual distance to its three nearest anions, and their means are over the cations. The mean bond length averages each kind of bond's median. The formation energy is from the elements' crystals and molecules, whose runs had their own cutoff and k-meshes, with no correction. The electrons' responses are plain r²SCAN's. The spectrum is of independent electrons on a finer mesh, with the empty bands raised by HSE06's shift. Tauc's line is fitted where α is 30,000 to 200,000 per cm, and no gap is given where it ends well below the cells' lowest transitions. The index is at 633 nm, from ε∞ in a finite field, with that spectrum's dispersion.", "check_against_measurements": {"summary": "Against measurements on dense films and bulk glasses of oxides and oxynitrides, this method's mean error, and its root-mean-square error in a change, were: density 1% low and 5% (45 cases); Young's modulus 18% low and 21% (29 cases); index 1% high and 3% (34 cases); dielectric constant κ 3% low and 37% (76 cases); Tauc gap 13% low and 23% (31 cases, and 1 with no value). Over amorphous materials of all sorts, they were 1% high and 2% for 50 bond lengths, and 1% high and 13% for 53 coordination numbers. No formation energy or thermal conductivity was compared.", "properties": {"density": {"bar": "met", "least_change_taken_as_resolved": "12%"}, "Young's modulus": {"bar": "missed, with an error in a change of 21% (23% among films), against a bar of 11% and 64% for predicting no change", "least_change_taken_as_resolved": "26%"}, "refractive index": {"bar": "missed, with an error in a change of 4.1% among films, against a bar of 3.5% and 19% for predicting no change", "least_change_taken_as_resolved": "7%"}, "dielectric constant κ": {"bar": "missed, with an error in a change of 37% (45% among films), against a bar of 15% and 90% for predicting no change", "least_change_taken_as_resolved": "57%"}, "Tauc gap": {"bar": "missed, with an error in a change of 23%, against a bar of 9% and 39% for predicting no change", "least_change_taken_as_resolved": "26%"}, "mean bond length": {"bar": "missed, with an error in a change of 2.7% among films, against a bar of 2% and 22% for predicting no change", "least_change_taken_as_resolved": "4%"}, "mean coordination number": {"bar": "missed, with an error in a change of 13% (15% among films), against a bar of 10% and 69% for predicting no change", "least_change_taken_as_resolved": "17%"}}}, "atoms_in_the_cell": {"Al": 12, "Hf": 10, "O": 64, "Sr": 4, "Ti": 11}, "density_g_per_cm3": 5.445, "youngs_modulus_gpa": 124.075, "mean_coordination": 5.676, "mean_bond_length_angstrom": 2.049, "formation_energy_ev_per_atom": -3.396, "bulk_modulus_gpa": 110.466, "shear_modulus_gpa": 47.256, "failures": [], "structure_from_the_learned_potential": {"cubic_cell_side_angstrom": 10.705, "positions_angstrom": {"Al": [[9.438, 9.579, 0.888], [4.227, 8.681, 3.22], [7.204, 8.891, 10.297], [10.66, 10.587, 3.404], [2.399, 4.092, 9.95], [1.053, 4.896, 5.868], [9.612, 6.361, 6.968], [6.507, 6.591, 3.561], [4.774, 7.67, 6.162], [5.349, 9.802, 8.448], [3.609, 5.906, 4.027], [3.686, 3.231, 6.833]], "Hf": [[4.564, 0.313, 1.124], [0.145, 3.446, 2.338], [10.519, 1.596, 9.849], [2.781, 0.912, 8.767], [6.62, 4.71, 6.429], [1.929, 7.363, 8.257], [7.037, 1.101, 10.172], [7.227, 9.956, 3.072], [1.681, 9.499, 0.846], [4.309, 0.071, 5.414]], "O": [[8.837, 3.559, 3.2], [1.68, 4.112, 1.004], [10.678, 1.639, 3.476], [5.711, 10.0, 10.317], [5.954, 8.233, 2.996], [6.638, 0.703, 1.497], [6.216, 7.31, 10.471], [8.54, 5.113, 0.191], [8.284, 6.732, 2.843], [0.106, 0.061, 0.354], [10.57, 9.867, 5.011], [10.541, 1.539, 5.969], [2.212, 5.843, 5.023], [5.04, 10.527, 3.485], [6.469, 0.507, 8.284], [10.672, 8.35, 1.039], [6.757, 8.684, 8.522], [3.624, 9.903, 8.372], [7.787, 8.692, 1.284], [4.87, 1.695, 9.987], [5.519, 9.333, 6.588], [7.603, 9.048, 4.872], [3.22, 7.186, 2.879], [2.489, 0.857, 4.939], [2.129, 8.168, 10.092], [5.078, 6.583, 4.748], [0.712, 8.704, 7.225], [4.237, 2.054, 2.05], [6.233, 5.749, 1.912], [10.089, 2.762, 0.66], [8.532, 7.42, 9.924], [6.829, 3.09, 0.042], [8.667, 2.23, 9.119], [1.524, 2.611, 9.479], [3.764, 1.484, 7.069], [8.425, 10.324, 10.23], [8.652, 10.629, 6.965], [7.984, 1.112, 4.098], [4.201, 4.569, 3.068], [0.555, 5.863, 7.333], [2.036, 5.719, 9.526], [10.628, 3.923, 4.862], [3.671, 3.743, 8.527], [6.003, 1.196, 5.762], [1.945, 3.08, 3.328], [8.434, 5.287, 7.9], [3.684, 8.838, 4.973], [6.435, 3.091, 7.966], [4.02, 4.183, 0.24], [3.58, 7.221, 7.342], [1.398, 9.844, 2.803], [6.23, 6.655, 7.006], [9.207, 10.212, 2.531], [9.887, 6.374, 5.227], [4.885, 4.039, 5.905], [8.666, 7.787, 7.249], [8.045, 3.09, 6.014], [6.347, 5.105, 9.296], [10.56, 5.443, 2.57], [2.768, 0.416, 0.076], [0.846, 0.479, 8.248], [3.725, 9.258, 1.571], [7.302, 5.267, 4.595], [2.039, 3.433, 6.247]], "Sr": [[0.102, 6.22, 0.239], [6.454, 3.144, 2.693], [1.185, 7.92, 4.38], [4.036, 6.756, 0.57]], "Ti": [[7.18, 1.612, 6.96], [10.566, 10.313, 6.755], [7.586, 9.12, 6.643], [7.204, 6.809, 8.714], [7.571, 6.629, 1.027], [1.315, 2.179, 4.975], [5.156, 3.506, 9.637], [9.141, 2.304, 4.681], [9.216, 5.416, 3.832], [3.218, 3.511, 2.053], [7.953, 4.049, 9.559]]}}, "structure_relaxed_by_dft": {"cubic_cell_side_angstrom": 10.693, "positions_angstrom": {"Al": [[9.433, 9.568, 0.878], [4.221, 8.682, 3.218], [7.186, 8.881, 10.296], [10.644, 10.584, 3.396], [2.398, 4.081, 9.929], [1.05, 4.891, 5.876], [9.598, 6.36, 6.965], [6.506, 6.586, 3.56], [4.778, 7.66, 6.164], [5.341, 9.789, 8.445], [3.607, 5.901, 4.036], [3.686, 3.219, 6.814]], "Hf": [[4.551, 0.314, 1.136], [0.128, 3.435, 2.304], [10.498, 1.568, 9.8], [2.798, 0.934, 8.771], [6.624, 4.697, 6.418], [1.935, 7.363, 8.245], [7.021, 1.096, 10.17], [7.222, 9.949, 3.056], [1.68, 9.489, 0.846], [4.307, 0.067, 5.414]], "O": [[8.835, 3.557, 3.193], [1.669, 4.111, 0.988], [10.66, 1.647, 3.468], [5.7, 9.991, 10.317], [5.949, 8.225, 2.999], [6.63, 0.709, 1.504], [6.214, 7.297, 10.467], [8.537, 5.101, 0.204], [8.28, 6.734, 2.845], [0.106, 0.045, 0.324], [10.542, 9.859, 4.995], [10.528, 1.542, 5.956], [2.206, 5.832, 5.024], [5.02, 10.515, 3.472], [6.459, 0.502, 8.279], [10.664, 8.337, 1.057], [6.748, 8.675, 8.526], [3.614, 9.894, 8.376], [7.782, 8.679, 1.288], [4.871, 1.692, 9.98], [5.51, 9.318, 6.59], [7.604, 9.061, 4.872], [3.218, 7.182, 2.888], [2.486, 0.858, 4.927], [2.126, 8.157, 10.083], [5.083, 6.577, 4.75], [0.714, 8.695, 7.209], [4.234, 2.072, 2.043], [6.237, 5.738, 1.915], [10.061, 2.726, 0.634], [8.531, 7.405, 9.913], [6.819, 3.089, 0.04], [8.644, 2.225, 9.088], [1.514, 2.6, 9.479], [3.773, 1.474, 7.046], [8.413, 10.305, 10.218], [8.662, 10.608, 6.98], [7.967, 1.112, 4.089], [4.187, 4.575, 3.06], [0.552, 5.863, 7.334], [2.036, 5.709, 9.501], [10.593, 3.939, 4.873], [3.66, 3.711, 8.513], [6.021, 1.158, 5.76], [1.923, 3.088, 3.316], [8.417, 5.277, 7.887], [3.684, 8.826, 4.978], [6.422, 3.099, 7.957], [4.009, 4.179, 0.229], [3.591, 7.196, 7.344], [1.399, 9.849, 2.803], [6.227, 6.644, 7.01], [9.197, 10.216, 2.513], [9.877, 6.387, 5.228], [4.89, 4.021, 5.884], [8.656, 7.783, 7.25], [8.022, 3.081, 6.005], [6.341, 5.101, 9.303], [10.541, 5.431, 2.548], [2.763, 0.427, 0.087], [0.864, 0.483, 8.227], [3.717, 9.238, 1.563], [7.301, 5.26, 4.585], [2.036, 3.426, 6.235]], "Sr": [[0.107, 6.224, 0.22], [6.442, 3.157, 2.688], [1.178, 7.918, 4.379], [4.023, 6.749, 0.57]], "Ti": [[7.179, 1.61, 6.967], [10.562, 10.308, 6.738], [7.58, 9.112, 6.64], [7.186, 6.799, 8.715], [7.583, 6.62, 1.039], [1.313, 2.178, 4.962], [5.16, 3.515, 9.623], [9.124, 2.303, 4.675], [9.222, 5.405, 3.837], [3.201, 3.518, 2.049], [7.958, 4.038, 9.56]]}}, "run_times": ["melt and quench on the learned potential PET-MAD-S 1.6 (with VASP's single points, to correct its pressure), 6 runs (96 to 104 atoms): 6,718 to 7,835 s each on 4 vCPUs (AMD EPYC).", "r²SCAN+rVV10 relaxation in VASP, 6 runs (96 to 104 atoms): 415 to 1,137 s each on 16 vCPUs (AMD EPYC, Intel Xeon).", "r²SCAN response to a field in VASP, 4 runs (96 to 104 atoms): 1,217 to 5,052 s each on 16 vCPUs (AMD EPYC).", "r²SCAN+rVV10 force constants in VASP, 4 runs (96 to 104 atoms): 661 to 1,046 s each on 16 vCPUs (AMD EPYC).", "r²SCAN+rVV10 elastic constants in VASP, 5 runs (96 to 104 atoms): 871 to 3,249 s each on 16 vCPUs (AMD EPYC).", "HSE06 levels in VASP, 4 runs (96 to 104 atoms): 196 to 644 s each on 16 vCPUs (AMD EPYC).", "r²SCAN optical spectrum in VASP, 4 runs (96 to 104 atoms): 452 to 1,016 s each on 16 vCPUs (AMD EPYC, Intel Xeon).", "r²SCAN+rVV10 elastic constants in VASP, with no result: 2,063 s on 16 vCPUs (AMD EPYC)."]}